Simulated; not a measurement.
{"formula": "TiCo", "space_group": "Pm-3m", "property": "the elastic constants, and the bulk, shear and Young's moduli", "method": {"name": "small strains, starting from the crystal as relaxed in PBE+D3", "program": "our DFT code", "run_in": "PBE+D3", "as_run": ["Our DFT code strained the relaxed crystal, in PBE+D3."], "in_general": "The cell is strained slightly along each independent direction, its atoms are relaxed, and the elastic constants are read from the stresses, in the ground state's own method and magnetic order. The moduli are Hill's means for a dense polycrystal at 0 K. They say how a perfect crystal gives at first, and nothing of when it yields or breaks. Our DFT code, VASP or ABINIT gives the forces and stresses, and our own scripts fit the constants to them. Outside our DFT code they also relax the atoms, and they correct VASP's stress for its cutoff."}, "notes": ["Our DFT code strained the relaxed crystal, in PBE+D3."], "structure": {"cell": {"a": 2.945}, "sites": [["Ti", "1a", 0, 0, 0], ["Co", "1b", 0.5, 0.5, 0.5]], "relaxed_in": "PBE+D3", "starting_structure": "a calculated one from the Materials Project"}, "values": {"bulk_modulus_in_GPa": 178, "shear_modulus_in_GPa": 72, "Young's_modulus_in_GPa": 189}, "notes_on_the_results": {"notes": ["Elastic constants in GPa (atoms relaxed under strains of about 2%): C₁₁ = 269, C₁₂ = 133, C₄₄ = 74.3.", "A polycrystal, by Hill's mean: bulk modulus 178 GPa, shear modulus 71.6 GPa, Young's modulus 189 GPa, Poisson's ratio 0.32."]}, "run_times": {"this_calculation": ["Our DFT code, PBE+D3 relaxation in a fixed cell for the elastic constants, 2 runs (2 atoms, 28×28×28 k-mesh, spin-polarised, 1 step): 39 to 40 s each on 16 vCPUs (Intel Xeon).", "Our DFT code, PBE+D3 relaxation in a fixed cell for the elastic constants (2 atoms, 28×28×28 k-mesh, spin-polarised, 1 step): 30 s on 4 vCPUs (Intel Xeon).", "Together these used 23 vCPU-minutes."]}}